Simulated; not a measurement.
{"formula": "Mg(HSeO3)2", "space_group": "P2_1/c", "property": "lattice thermal conductivity", "of": {"temperature_K": 600}, "method": {"name": "the phonons' Boltzmann equation with three-phonon, four-phonon and isotope scattering, and wave-like tunnelling between branches, on forces from r²SCAN", "program": "The DFT code, phono3py 4.13 and FourPhonon 1.3, with our own scripts for the force constants", "known_error": "In our tests near 300 K, some in PBEsol, crystals that were too anharmonic for this method or had imaginary modes came out at 0.3 to 4 times the measured value."}, "notes": ["An element's sites are numbered in the order in which the structure lists them.", "Wavevectors q are in the reciprocal axes of the conventional cell.", "The remaining notes are on the crystal's structure and ground state.", "The gap in r²SCAN is typically 20 to 30% too narrow, by our tests."], "caution": "Some of these results are doubtful; see the notes after them.", "structure": {"cell": {"a": 5.575, "b": 5.26, "c": 10.551, "beta": 120.91}, "sites": [["Mg", "2a", 0, 0, 0], ["H", "4e", 0.2965, 0.0394, 0.5273], ["Se", "4e", 0.3226, 0.6825, 0.3349], ["O", "4e", 0.1747, 0.5751, 0.7203], ["O", "4e", 0.2572, 0.7474, 0.4714], ["O", "4e", 0.314, 0.2166, 0.5675]], "relaxed_in": "r²SCAN", "starting_structure": "a measured one from the Crystallography Open Database"}, "values": {"conductivity_W_per_m_K": null}, "ground_state": {"method": "r²SCAN", "program": "dft", "energy_above_hull_meV_per_atom": 0, "magnetic_order": "none"}, "notes_on_the_results": {"notes": ["The conductivity isn't settled, since the calculation gives its phonons a mean width of 10.8% of their frequencies, which is too wide for the method, whose limit is 8%. That width may be the method's error, since the crystal has stiff bonds, with phonons up to 3039 cm⁻¹, and where such bonds swing, as in a molecular ion, this method can overstate four-phonon scattering. Without four-phonon scattering, whose calculated rates are unsure once they are so high, the mean width would be 4.4%. The fitted force constants give no imaginary phonon.", "The solution itself came to 1.78 W/(m K), as a mean over directions. That and the figures below may be far off, and count as no values. In our tests, crystals that were too anharmonic mostly came out at 0.4 to 0.9 times their measured conductivities, but CuI at 4 times. The force constants were fitted to the forces in 70 randomly displaced supercells, with Born charges found by perturbation theory with r²SCAN.", "By direction, the solution came to 1.82 W/(m K) along a, 1.69 along b and 1.87 along c.", "The heat capacity is 2.84 MJ/(m³ K). In displacements as large as classical thermal motion's, the cubic forces are 25% of the harmonic ones. The strongest bonds set that figure, which says little of a loosely held atom. Over all the modes, most of which carry little heat, the phonons' widths are on average 10.8% of their frequencies, and would be 4.4% without four-phonon scattering. Four-phonon collisions make 37% of the scattering of those that carry the heat.", "Half of the heat is carried by phonons below 52 cm⁻¹, and nine tenths below 245, in a spectrum that reaches 3039 and whose widest gap runs from 1284 to 2861. Half is carried by free paths of over 8.0 nm, in modes that hold 0.66% of the heat capacity. Half is carried by phonons that are faster than 2.6 km/s, and half by those that live longer than 2.8 ps. These medians follow whichever modes still carry the heat, so more scattering can raise them.", "By frequency, in steps of 50 cm⁻¹ from zero, the shares of the heat are 46, 31, 7, 3, 3, 1, 3 and 2%, with 4% above 400. By branch, counted from the lowest at each wavevector, the first 6 carry 25, 24, 17, 5, 3 and 2%, and the other 60 together 24%.", "These are the 8 modes with the largest shares of the heat on this mesh of 315 wavevectors, each with its number of equivalent wavevectors, its frequency, speed and lifetime, and their joint share: branch 1 at q = (0, 0, 1/5), ×2, 22 cm⁻¹, 3.0 km/s, 18 ps, 2.7%; branch 2 at q = (0, 1/9, 1/5), ×4, 30 cm⁻¹, 2.8 km/s, 12 ps, 2.6%; branch 3 at q = (0, 0, 1/5), ×2, 33 cm⁻¹, 4.4 km/s, 7.7 ps, 2.5%; branch 2 at q = (0, 1/9, 0), ×2, 25 cm⁻¹, 3.5 km/s, 13 ps, 2.4%; branch 2 at q = (1/7, 1/9, 0), ×4, 39 cm⁻¹, 3.0 km/s, 8.4 ps, 2.4%; branch 3 at q = (1/7, 0, −1/5), ×2, 44 cm⁻¹, 4.5 km/s, 5.3 ps, 2.2%; branch 2 at q = (1/7, 0, 0), ×2, 29 cm⁻¹, 2.8 km/s, 15 ps, 2.2%; branch 1 at q = (1/7, 1/9, 0), ×4, 30 cm⁻¹, 3.0 km/s, 8.1 ps, 2.2%. The modes nearest Γ also stand for the longer waves that the mesh misses, so their shares, and those of the lowest frequencies, depend on the mesh. The four-phonon rates are sampled at random, so the lifetime and share of a mode that is scattered mostly that way can be far off.", "It would be 41% higher without four-phonon scattering, the same with one isotope of each element, and the same by relaxation times, which treat every collision as resisting the flow. Tunnelling between modes gives 42% of it, or 0.75 W/(m K), which is left out of the shares of the heat above. Our own correction for the longest sound waves, which phono3py's mesh samples poorly, gives 9% of the conductivity. In grains of 100 nm, whose walls scatter every phonon, it is 1.64 W/(m K), or 92% as much. That includes 0.75 W/(m K) of tunnelling, which was calculated again with the walls' scattering added to the modes' widths. Of the heat in those grains, tunnelling aside, half is carried below 57 cm⁻¹ and nine tenths below 291, and the lowest three branches carry 61%. With tunnelling, the conductivity within such a grain is 1.66 W/(m K) along a, 1.58 along b and 1.72 along c. Tunnelling isn't calculated again for the mean values without four-phonon scattering and with one isotope of each element, but is held at 0.75 W/(m K).", "By the fitted force constants, the lowest optical mode at Γ is 76 cm⁻¹, with 64% of its kinetic energy on O (36% on O1 and 23% on O3) and 35% on Se; and the lowest mode of the waves that double the cell, at q = (0, 0, 1/2), is 50 cm⁻¹, with 59% of its kinetic energy on Se and 33% on O (13% on O3 and 10% on O2). A mode can be low because its atoms are heavy, so these shares needn't show which atom is held most loosely.", "At 600 K its phonons are strongly damped. Heat then also shifts their frequencies, which is left out, and can change the value by a third or more. The widths and the four-phonon share may be too high, and the conductivity too low, since the crystal has stiff bonds, with phonons up to 3039 cm⁻¹, and where such bonds swing, as in a molecular ion, this method can overstate four-phonon scattering. Hydrogen's zero-point motion is large, and its effect on the force constants is left out. In our test, r²SCAN gave LiH 1.5 times its measured conductivity, and NaH 3 times a pressed pellet's.", "A separate calculation of its harmonic spectrum, by frozen waves, found no imaginary mode at its own wavevectors."]}, "run_times": {"this_property": ["Drawing of randomly displaced supercells: 2 s on 4 vCPUs (AMD EPYC).", "r²SCAN single point, 62 runs: from 7 s (110 atoms, 2 k-points) to 21 s (110 atoms, 6 k-points) on 16 vCPUs (AMD EPYC), summing to 12 min.", "r²SCAN single point, 12 runs (66 atoms, 4 k-points): 17 to 25 s each on 4 vCPUs (AMD EPYC), summing to 4.5 min.", "r²SCAN DFPT permittivity and Born charges with their ground state (22 atoms, 36 k-points, further k-points of its own for the field's response): 12 s on 16 vCPUs (AMD EPYC).", "phono3py and FourPhonon, phonon Boltzmann transport with three-phonon scattering and randomly sampled four-phonon processes, after a fit of force constants to given forces (22 atoms, 315 three-phonon q-points): 10 min on 16 vCPUs (AMD EPYC).", "Together these used 6.2 vCPU-hours."]}}